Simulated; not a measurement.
{"formula": "RbK2H3", "space_group": "Immm", "property": "effective masses", "method": {"name": "r²SCAN without spin–orbit coupling or phonons, as the bare bands' conductivity masses, averaged over each edge's carriers at 300 K", "program": "The DFT code and BoltzTraP2 26.3.1", "known_error": "In our tests against HSE06 with spin–orbit coupling, r²SCAN's mean masses were 8% off for the electrons of 12 semiconductors and 13% off for the holes of nine, which were mostly too light."}, "notes": ["A carrier's mass is the harmonic mean over directions.", "The distance to the next band is the least at one k-point, among the states within 0.1 eV of the edge.", "Coordinates of k are in the reciprocal axes of the conventional cell.", "The remaining notes are on the crystal's structure and ground state.", "The gap in r²SCAN is typically 20 to 30% too narrow, by our tests."], "structure": {"cell": {"a": 4.074, "b": 5.795, "c": 12.265}, "sites": [["Rb", "2a", 0, 0, 0], ["K", "4i", 0, 0, 0.3324], ["H", "2d", 0.5, 0, 0.5], ["H", "4j", 0.5, 0, 0.1754]], "relaxed_in": "r²SCAN", "starting_structure": "a calculated one from the Alexandria database"}, "values": {"electron_mass_mₑ": 0.54, "electron_masses_by_direction_mₑ": {"along a": 0.45, "along b": 0.53, "along c": 0.67}, "electron_density_of_states_mass_mₑ": 1.0, "effective_density_of_conduction_states_at_300_K_per_cm3": 2.7e+19, "conduction_bottom_at": "zone-boundary point k = (0.5, 0.5, 0)", "distance_to_the_next_conduction_band_eV": 0.73, "hole_mass_mₑ": 1.6, "hole_masses_by_direction_mₑ": {"along b": 1.6, "along c": 1.6, "along a": 1.7}, "hole_density_of_states_mass_mₑ": 5.6, "effective_density_of_valence_states_at_300_K_per_cm3": 3.3e+20, "valence_top_at": "zone-boundary point k = (0, 0.5, 0.5)", "distance_to_the_next_valence_band_eV": 0.01}, "ground_state": {"method": "r²SCAN", "program": "dft", "energy_above_hull_meV_per_atom": 5, "magnetic_order": "none"}, "notes_on_the_results": {"notes": ["The valence band comes within 0.02 eV of its top at the zone-boundary point k = (0.5, 0.5, 0) too."]}, "run_times": {"this_property": ["r²SCAN single point with band energies, 4 runs (6 atoms, 64 k-points): from 6 s (bands at 66 k-points) to 15 s (bands at 258 k-points) on 4 vCPUs (Intel Xeon), summing to 41 s.", "r²SCAN single point with band energies, 2 runs (6 atoms, 64 k-points, bands at 320 k-points): 4 to 7 s each on 16 vCPUs.", "BoltzTraP2, band interpolation and Boltzmann transport (6 atoms, 4 bands, 631 irreducible k-points): 31 s on 4 vCPUs (AMD EPYC).", "Together these used 7.7 vCPU-minutes."]}}